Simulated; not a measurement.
{"fragment": "SiHCl3", "formula": "SiHCl3", "covered_by": "(Cp)*, 3 in the cell, or 1.9 a nm²", "abbreviations": {"Cp": "cyclopentadienyl, C5H5"}, "face": "NiSi(111)", "about": "Part of a network of reactions for the thermal atomic layer deposition of NiSi on itself. The slab was cut from the crystal at rev-vdW-DF2's lattice (a = 5.156, b = 3.364, c = 5.600 Å), and is 8.2 Å thick, with its lowest 57% of atoms held and Ni and Si outermost. In rev-vdW-DF2 it had the lowest surface energy, by only 1 to 3%, of 39 endings of 9 low-index faces that aren't polar, each in its smallest cell, at chemical potentials midway between those of the film's equilibria with its two neighbouring solids. In rev-vdW-DF2's tests of this slab with Cl, CO and an adatom, a finer k-mesh than the energies' moved an energy of adsorption by up to 0.01 eV (0.8%), a wider cell (where the site was the same) by 0.009 eV (0.7%), and more held layers by 0.03 eV (2.3%), where the percentages are of those energies' mean size.", "method": "Plane-wave PAW DFT in our DFT code. rev-vdW-DF2 made the structures and vibrations, from starts that learned potentials proposed, and r²SCAN+rVV10, optB88-vdW and RPBE are single points on those structures. optB88-vdW is close kin to rev-vdW-DF2, so their agreement shows little. RPBE has no dispersion, so it binds large fragments too weakly, to the slab and to each other. A star marks what is adsorbed. Energies are electronic, with no zero-point energy unless they say so. PET-MAD ran with D3 dispersion. The slab is Ni56Si64, with its lowest 68 atoms held, in a cell of 1.54 nm² by 27.5 Å, with a dipole correction. Its k-mesh is 2×2 shifted for structures and 3×3 shifted for energies, which are extrapolated from a Gaussian smearing of 0.2 eV. Each energy had a search for lower electronic states. rev-vdW-DF2's also tested for a magnet, and the other methods have spin only where it found one. In a bond or a structure the slab's atoms are marked (s) and the layer's (l), and z is from the slab's highest atom under the layer alone. Atoms count as bonded within 1.22 times the sum of their covalent radii plus 0.1 Å, and hollows of different stacking aren't told apart. Wavenumbers are with the slab held still, so by the reduced mass the stretch of a bond to one of its atoms is too low, by up to about half where that atom is much the lighter. The layer is held still too, so the stretch of a heavy atom's bond to one of its light atoms can be several times too low. The layer's copies are spectators, and whatever the equation names is added to them. Every structure has that same count, which stay whole on the slab but are arranged anew, and its energy is taken against the layer alone, as its own search arranged it, which needn't be the lowest way. What is added can squeeze the spectators into the rest of a small cell, which can cost more than on a wide face at this coverage. Only a metal atom that is added, bare or in a complex, may bond to spectators, and not if one of its ligands is their like. Any other bond to one counts as another species, and so as another step. Whether such a layer would form, or last at a process's temperature, isn't tested here.", "the_layer_alone_in_rev-vdW-DF2": {"copies_by_their_bonds": {"C to 1 Si (×3)": 3}}, "known_errors": ["Against 9 binding energies of H, O and small molecules on Ru, Rh and Ir, derived from measurements, the mean absolute error was 0.33 eV (29% of the mean size) in rev-vdW-DF2, 0.49 (43%) in r²SCAN+rVV10, 0.33 (29%) in optB88-vdW and 0.29 (25%) in RPBE. In rev-vdW-DF2, all of them were too strong. RPBE's error is mostly that of NH₃ and two alkanes, which it binds too weakly or not at all. In rev-vdW-DF2, 7 differences between them of over 0.2 eV (0.61 on average) were 25% off, and 100% had the right sign. So rev-vdW-DF2 missed our pass mark (0.2 eV and 25%, with differences under 50% off and 85% right in sign). Trends between faces are barely tested. No measured case had a halogen, a precursor or a large ligand, or was on Mo or a compound.", "That check is of clean faces. Among spectators only two values were checked, water's binding among O on Ru and CO's barrier to burning among O on Rh (with 0.44 of a layer, against the measured 0.5), and the mean absolute error was 0.18 eV (20% of the mean size) in rev-vdW-DF2, 0.33 (37%) in r²SCAN+rVV10, 0.18 (21%) in optB88-vdW and 0.27 (30%) in RPBE. These are too few for a pass.", "A lower arrangement may exist. A fragment that is no step's reactant has seldom had such a start.", "Of 161 random states and tops on covered faces, a search twice as long from another seed found one lower by over 0.1 eV for 29 (18%), by 1.12 eV at most, and only a higher one for 25. It found one for 1 of the 2 that had none.", "In 14 random cases with no spin in the narrower cells, VASP's r²SCAN+rVV10 gave the saddles' heights over their two ends within 0.008 eV of this program's on average (1.0% of their mean size), and 0.04 eV at worst."], "search": "The learned potential PET-MAD relaxed 112 starts, and then 64 changes to the lowest. The starts brought the free molecule down onto the layer or into a hole in it, or took its poses from the clean face, so a lower form may lie behind a barrier. Another learned potential relaxed the lowest again. DFT relaxed 5 of the proposed structures.", "reaction": "SiHCl3(g) → SiHCl3*", "its_energy_eV": {"covered": {"rev-vdW-DF2": -0.49, "r²SCAN+rVV10": -0.49, "optB88-vdW": -0.67, "RPBE": 0.14, "range": "0.81 eV, 181% of their mean size (0.18 eV without RPBE)", "signs": "differ, but only by RPBE's"}, "clean": {"rev-vdW-DF2": -0.4, "r²SCAN+rVV10": -0.42, "optB88-vdW": -0.5, "RPBE": 0.21}}, "rise_from_the_clean_face_eV": {"rev-vdW-DF2": -0.09, "r²SCAN+rVV10": -0.06, "optB88-vdW": -0.17, "RPBE": -0.07, "range": "0.11 eV, of values near zero (0.11 eV without RPBE)", "signs": "agree"}, "in_rev-vdW-DF2": {"bonded": "no bond to the slab", "bonded_on_the_clean_face": "no bond to the slab", "bonds_to_the_slab_Å": "none, and the nearest contact is 2.59 Å", "own_bonds_Å": {"Cl1–Si2": 2.04, "Si2–H3": 1.48, "Si2–Cl4": 2.06, "Si2–Cl5": 2.06}, "bader_charge_e": -0.07, "bader_charges_e": {"Cl1": -0.74, "Si2": 2.77, "H3": -0.63, "Cl4": -0.73, "Cl5": -0.74}, "work_function_eV": {"the_layer_alone": 3.72, "with_it": 4.04}, "wavenumbers_cm-1": "12 19 28 38 43 52 163 166 233 450 551 558 655 743 2142", "to_the_nearest_spectators_Å": ["Cl5–H(l) 2.97", "Cl4–H(l) 3.30", "Cl5–H(l) 4.05"], "structure_Å": "Cl1 0.00 0.00 3.72; Si2 -0.57 1.90 3.22; H3 -0.31 2.17 1.78; Cl4 0.52 3.24 4.34; Cl5 -2.57 2.13 3.64; H(l) -2.87 4.74 2.27; H(l) 2.65 4.19 2.01; H(l) -4.86 -0.97 2.41"}, "notes": ["Some of the clean face's values are from a cell of another width."], "run_times": ["a search for a fragment's layers with the learned potential PET-MAD (200 atoms): 3,803 s on 16 vCPUs (AMD EPYC).", "anneals by molecular dynamics, and relaxations with a learned potential, and not DFT (150 atoms): 98 s on one shared H100.", "relaxations with a learned potential, and not DFT, 2 runs (150 to 155 atoms): 2 s each on one shared H100.", "rev-vdW-DF2 relaxation of a slab in our DFT code, 9 runs (150 to 155 atoms): 101 to 1,439 s each on 16 vCPUs (AMD EPYC, Intel Xeon).", "rev-vdW-DF2 single point on a slab in our DFT code, with a search for lower electronic states, 2 runs (150 atoms): 179 to 625 s each on 16 vCPUs (AMD EPYC, Intel Xeon).", "a search for a fragment's poses with the learned potential PET-MAD (125 atoms): 744 s on 16 vCPUs (Intel Xeon).", "a search for a fragment's poses among spectators with the learned potential PET-MAD (155 atoms): 943 s on 16 vCPUs (AMD EPYC).", "r²SCAN+rVV10 single point on a slab in our DFT code, with a search for lower electronic states, 2 runs (150 to 155 atoms): 307 to 499 s each on 16 vCPUs (AMD EPYC, Intel Xeon).", "optB88-vdW single point on a slab in our DFT code, with a search for lower electronic states, 2 runs (150 to 155 atoms): 88 to 168 s each on 16 vCPUs (AMD EPYC, Intel Xeon).", "RPBE single point on a slab in our DFT code, with a search for lower electronic states, 2 runs (150 to 155 atoms): 64 to 179 s each on 16 vCPUs (AMD EPYC, Intel Xeon).", "a run of our DFT code that needed more memory (155 atoms): 790 s on 16 vCPUs (AMD EPYC).", "rev-vdW-DF2 single point on a slab in our DFT code, with a search for lower electronic states (155 atoms): 339 s on 32 vCPUs (AMD EPYC).", "rev-vdW-DF2 force constants of an adsorbate by finite differences in our DFT code (155 atoms): 1,382 s on 16 vCPUs (Intel Xeon)."]}